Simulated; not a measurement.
{"formula": "Nb3Co8Zn", "space_group": "R3m", "property": "electric field gradients and quadrupole couplings", "method": {"name": "r²SCAN", "program": "dft", "known_error": "In our tests on 74 crystals, none a known magnet or with a U, 83 quadrupole couplings lay typically 10% from the measured ones, but small ones can be far off, and in four salts with nearly degenerate d orbitals Fe's Mössbauer splittings were mostly 1.6 to 3 times too large."}, "notes": ["The gradients are for atoms at rest. Vzz is the tensor's principal value of largest size. A coupling is the size of eQVzz/h, for the isotope's tabulated quadrupole moment Q (Stone, IAEA, INDC(NDS)-0833, 2021). A site's number counts its element's sites in the structure's order.", "The gradients are those of the magnetic state, whose order, uneven filling of the orbitals or slight distortion can give a site a gradient or an asymmetry that the structure's symmetry forbids. Where it makes a site's atoms differ, the largest is given. An NQR line leaves out the hyperfine field of that order, which would split it.", "The remaining notes are on the crystal's structure and ground state.", "r²SCAN puts the magnetic metals Cr, Fe and Co too low in energy beside many of their compounds, so one that has been made can seem unstable, most of all where that element is among its competing phases.", "r²SCAN can give a metal moments that are too large, or that the real one lacks, and can choose the wrong order."], "caution": "Some of these results are doubtful; see the notes after them.", "structure": {"cell": {"a": 4.757, "c": 23.328}, "sites": [["Nb", "3a", 0, 0, 0], ["Nb", "3a", 0, 0, 0.1251], ["Nb", "3a", 0, 0, 0.5026], ["Co", "3a", 0, 0, 0.3137], ["Co", "3a", 0, 0, 0.8136], ["Co", "9b", 0.1673, 0.8327, 0.3958], ["Co", "9b", 0.1658, 0.8342, 0.8976], ["Zn", "3a", 0, 0, 0.6271]], "relaxed_in": "r²SCAN", "starting_structure": "a calculated one from the Alexandria database"}, "values": {"sites": {"Nb1": {"Vzz_1e21_V_per_m2": -4.81, "asymmetry": 0.0, "Vzz_axis": "along c (towards a neighbouring Nb)", "isotope": "93Nb", "quadrupole_coupling_size_MHz": 37.2, "highest_NQR_line_MHz": 6.2}, "Nb2": {"Vzz_1e21_V_per_m2": -0.35, "asymmetry": 0.0, "Vzz_axis": "along c (towards a neighbouring Nb)", "isotope": "93Nb", "quadrupole_coupling_size_MHz": 2.72, "highest_NQR_line_MHz": 0.453}, "Nb3": {"Vzz_1e21_V_per_m2": 5.61, "asymmetry": 0.0, "Vzz_axis": "along c (towards a neighbouring Zn)", "isotope": "93Nb", "quadrupole_coupling_size_MHz": 43.4, "highest_NQR_line_MHz": 7.24}, "Co1": {"Vzz_1e21_V_per_m2": -4.9, "asymmetry": 0.0, "isotope": "59Co", "quadrupole_coupling_size_MHz": 49.7, "highest_NQR_line_MHz": 10.7}, "Co2": {"Vzz_1e21_V_per_m2": -2.82, "asymmetry": 0.0, "isotope": "59Co", "quadrupole_coupling_size_MHz": 28.7, "highest_NQR_line_MHz": 6.14}, "Co3": {"Vzz_1e21_V_per_m2": -3.89, "asymmetry": 0.86, "isotope": "59Co", "quadrupole_coupling_size_MHz": 39.5, "highest_NQR_line_MHz": 7.8}, "Co4": {"Vzz_1e21_V_per_m2": -4.91, "asymmetry": 0.49, "isotope": "59Co", "quadrupole_coupling_size_MHz": 49.9, "highest_NQR_line_MHz": 10.4}, "Zn": {"Vzz_1e21_V_per_m2": 0.1, "asymmetry": 0.0, "isotope": "67Zn", "quadrupole_coupling_size_MHz": 0.303, "highest_NQR_line_MHz": 0.091}}}, "ground_state": {"method": "r²SCAN", "program": "dft", "energy_above_hull_meV_per_atom": 53, "magnetic_order": "ferromagnetic"}, "notes_on_the_results": {"notes": ["By Löwdin's projections, Nb1's d orbitals hold 4.57 electrons, and dxy + dx²−y² − (dxz + dyz)/2 − dz² is −0.18, with z along the axis of Vzz; Nb2's d orbitals hold 4.48 electrons, and dxy + dx²−y² − (dxz + dyz)/2 − dz² is +0.01, with z along the axis of Vzz; Nb3's d orbitals hold 4.51 electrons, and dxy + dx²−y² − (dxz + dyz)/2 − dz² is +0.14, with z along the axis of Vzz. These counts move charge from anions to cations, so they compare only between sites with like neighbours, and to about 0.03 electron. A positive imbalance makes Vzz more positive, but uneven p orbitals, which aren't counted, often outweigh it.", "At Co1, Co2, Co3, Co4 and Zn, a coarser mesh of k-points may change the gradient by up to a quarter, or by 0.04 × 10²¹ V/m² where it is small.", "Where the asymmetry is near 1, Vzz's sign and axis say little."]}, "run_times": {"this_property": ["r²SCAN single point with electric field gradients, 2 runs (12 atoms, spin-polarised): 74 s (784 k-points) and 2.2 min (1,323 k-points) on 16 vCPUs.", "r²SCAN single point (12 atoms, 784 k-points, spin-polarised): 77 s on 16 vCPUs (Intel Xeon).", "Together these used 76 vCPU-minutes."]}}